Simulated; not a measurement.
{"formula": "KLaCdO3", "space_group": "P2_1/m", "property": "refractive index and optical absorption", "method": {"name": "r²SCAN by independent particles, moved to HSE06's gap, without excitons, local fields, phonons or spin–orbit coupling", "program": "dft", "known_error": "In our tests on 54 crystals with direct gaps over 1.2 eV, it missed the refractive index measured below the gap by 3% on average, while Abbe numbers were about a quarter too high, and absorption near the edge was often only half the measured."}, "notes": ["r²SCAN misplaces the f levels of La, so the transitions from or to them are unreliable.", "The onsets share the error of HSE06's gap. In our tests on 31 oxides and halides of Zn, Cd, Ga, In, Ge, Sn or Sb, HSE06's gap was nearly always narrower than the measured one, by 0.55 eV on average.", "The remaining notes are on the crystal's structure and ground state.", "The gap in r²SCAN is typically 20 to 30% too narrow, by our tests."], "structure": {"cell": {"a": 6.272, "b": 3.611, "c": 8.519, "beta": 91.3}, "sites": [["K", "2e", 0.0782, 0.25, 0.1668], ["La", "2e", 0.4213, 0.25, 0.8125], ["Cd", "2e", 0.7684, 0.25, 0.5058], ["O", "2e", 0.1018, 0.25, 0.6418], ["O", "2e", 0.4261, 0.25, 0.3473], ["O", "2e", 0.6946, 0.25, 0.0228]], "relaxed_in": "r²SCAN", "starting_structure": "a calculated one from the Alexandria database"}, "values": {"refractive_index_at_long_wavelengths": 1.98, "electronic_permittivity": 3.94, "refractive_index_at_589_nm": 2.03, "refractive_index_at_589_nm_by_polarisation": {"at 36° from c": 2.0, "at 37° from a": 2.03, "along b": 2.07}, "birefringence_at_long_wavelengths": 0.065, "birefringence_at_589_nm": 0.073, "abbe_number": 27, "onset_of_direct_absorption_at_1_per_μm_eV": 4.12, "onset_above_band_gap_eV": 0.39, "onset_of_direct_absorption_at_10_per_μm_eV": 4.65, "direct_absorption_at_589_nm_per_μm": 0, "efficiency_of_an_ideal_solar_cell_0.5_μm_thick_by_direct_absorption_percent": 0.0}, "ground_state": {"method": "r²SCAN", "program": "dft", "energy_above_hull_meV_per_atom": 54, "magnetic_order": "none"}, "notes_on_the_results": {"notes": ["Every transition is moved up by 0.88 eV, which makes the least direct gap 3.87 eV, as in HSE06. The band gap in HSE06 is 3.73 eV, and without phonons nothing is absorbed between the two.", "The transition across r²SCAN's least direct gap, at Γ, is weak: its Kane energy 2|p|²/m is 0.39 eV, as a mean over polarisations. That is summed over the 2 transitions within about 0.03 eV of the lowest. The first transition at that point whose mean Kane energy is 1 eV or more lies 0.41 eV higher.", "Some polarisation reaches 1 per μm at 3.91 eV, and at 4.36 eV all of them do, a spread of 0.45 eV. The first polarisation lies at 17° from c and the last at 11° from a, 86° apart.", "Up to 11 eV, the mean ε₂, smoothed by 0.1 eV, has a peak of 4.6 at 6.9 eV."]}, "run_times": {"this_property": ["HSE06 single point with band energies (12 atoms, 72 k-points, bands at 5 k-points): 31 s on 16 vCPUs (Intel Xeon).", "r²SCAN single point with independent-particle optics (12 atoms, 96 k-points, 48-point k-mesh for the optics, 122 bands, k·p interpolation between the k-points): 1.9 min on 4 vCPUs (Intel Xeon).", "r²SCAN single point with independent-particle optics (12 atoms, 96 k-points, 1 k-point for the optics, 45 empty bands): 37 s on 4 vCPUs (Intel Xeon).", "Together these used 18 vCPU-minutes."]}}